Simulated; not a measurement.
{"formula": "K2PuO3", "space_group": "C2/m", "property": "refractive index and optical absorption", "method": {"name": "r²SCAN by independent particles, moved to HSE06's gap, without excitons, local fields, phonons or spin–orbit coupling", "program": "dft", "known_error": "We have no test on magnets, and in our tests on 54 other crystals with direct gaps over 1.2 eV, it missed the refractive index measured below the gap by 3% on average."}, "notes": ["Spin–orbit coupling, which is left out, splits a partly filled f shell, and may change the gap and this spectrum markedly.", "The onsets share the error of HSE06's gap. We have no test on such magnets, and in our tests on four magnetic dioxides of actinides HSE06 missed the measured gap by 0.3 eV on average.", "Coordinates of k are in the reciprocal axes of the conventional cell.", "The remaining notes are on the crystal's structure and ground state.", "A partly filled 5f shell has several states in r²SCAN, and a calculation can end in one that is up to 0.1 eV per atom above the lowest, with another gap and another ranking of the magnetic orders.", "r²SCAN puts the filled 5f levels of plutonium too high and the empty ones too low, so the real gap may be much wider than r²SCAN's, as it was by 1.5 to 2 eV in our tests of three dioxides.", "r²SCAN can choose the wrong magnetic order, or give one to a crystal that really has none."], "caution": "Some of these results are doubtful; see the notes after them.", "structure": {"cell": {"a": 6.193, "b": 10.772, "c": 6.554, "beta": 108.91}, "sites": [["K", "2a", 0, 0, 0], ["K", "2d", 0, 0.5, 0.5], ["K", "4g", 0, 0.3449, 0], ["Pu", "4h", 0, 0.1672, 0.5], ["O", "4i", 0.1801, 0, 0.6927], ["O", "8j", 0.2399, 0.1937, 0.3058]], "relaxed_in": "r²SCAN", "starting_structure": "a calculated one from the Alexandria database"}, "values": {"refractive_index_at_long_wavelengths": 1.9, "electronic_permittivity": 3.59, "refractive_index_at_589_nm": 1.97, "refractive_index_at_589_nm_by_polarisation": {"nearly perpendicular to the ab plane": 1.79, "at 3° from a": 2.05, "along b": 2.06}, "birefringence_at_long_wavelengths": 0.194, "birefringence_at_589_nm": 0.273, "abbe_number": 11, "onset_of_direct_absorption_at_1_per_μm_eV": 2.89, "onset_above_band_gap_eV": 0.15, "onset_of_direct_absorption_at_10_per_μm_eV": 3.1, "direct_absorption_at_589_nm_per_μm": 0, "efficiency_of_an_ideal_solar_cell_0.5_μm_thick_by_direct_absorption_percent": 5.5}, "ground_state": {"method": "r²SCAN", "program": "dft", "energy_above_hull_meV_per_atom": 0, "magnetic_order": "ferromagnetic", "kind_of_order_is_decided_in_this_method": false}, "notes_on_the_results": {"notes": ["Every transition is moved up by 1.98 eV, which makes the least direct gap 2.88 eV, as in HSE06. The band gap in HSE06 is 2.73 eV, and without phonons nothing is absorbed between the two.", "The transition across r²SCAN's least direct gap, at the zone-boundary point k = (0, 1, 0), is forbidden or nearly so: its Kane energy 2|p|²/m is under 0.01 eV. No transition at that point up to 3.0 eV higher has a mean Kane energy of 1 eV.", "Some polarisation reaches 1 per μm at 2.88 eV, and at 3.62 eV all of them do, a spread of 0.74 eV. The first polarisation lies along b and the last nearly perpendicular to the ab plane, 90° apart.", "Up to 10 eV, the mean ε₂, smoothed by 0.1 eV, has peaks of 1.9 at 3.2 eV, 1.4 at 4.0 eV, 3.5 at 7.5 eV and 2.5 at 9.2 eV.", "Sunlight (AM1.5G) offers 3.7 mA/cm² above the band gap of 2.73 eV, of which a film 500 nm thick on a mirror, with no reflection at its front, absorbs 2.5 by direct transitions. With only the radiative loss of a perfect absorber with that gap, a film's efficiency would be 5.5%. That is as uncertain as the absorption near the edge.", "The shift exceeds the gap that it corrects, so the strength of the absorption near the edge is uncertain. Where that absorption is strong, the index is uncertain too, even at long wavelengths. In a magnet one shift for all transitions is crude, and those within an ion's own shell, which colour many such crystals, are missing. With Pu, spin–orbit coupling could lower the edge by anything from almost nothing to about 1.2 eV, and no value from this spectrum is corrected for that. If p, d or f levels of Pu form a band edge, spin–orbit coupling mixes them, which can brighten a weak or forbidden transition, though not one that parity forbids, and can shrink the spread between polarisations. r²SCAN misplaces the f levels of Pu, so the transitions from or to them are unreliable.", "The remaining notes are on the crystal's structure and ground state.", "The ground state's moments on plutonium are the spins alone, without the orbital moments that spin–orbit coupling brings. The real moments on plutonium, and their order, may be quite different, or they may vanish.", "The magnetic order is undecided, since the lowest states are too close to rank with confidence."]}, "run_times": {"this_property": ["HSE06 single point with band energies, 3 runs (12 atoms, 36 k-points, spin-polarised): from 4.0 min to 6.4 min (both of those: bands at 3 k-points) on 16 vCPUs (Intel Xeon), summing to 16 min.", "PBEsol+U single point, 2 runs (12 atoms, 18 k-points, spin-polarised): 10 to 15 s each on 4 vCPUs (Intel Xeon).", "PBEsol+U search for the lowest filling of the orbitals (12 atoms, 18 k-points, spin-polarised, light settings): 55 s on 4 vCPUs (Intel Xeon).", "r²SCAN single point with independent-particle optics, 2 runs (12 atoms, 192 k-points, spin-polarised): 50 s (1 k-point for the optics, 41 empty bands) and 10 min (66 empty bands, k·p interpolation between the k-points) on 16 vCPUs (Intel Xeon).", "Together these used 7.4 vCPU-hours."]}}